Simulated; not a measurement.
{"formula": "MgNiIn2", "space_group": "Cmcm", "property": "Bader charges", "method": {"name": "r²SCAN, with Bader's analysis of the density", "program": "our DFT code", "known_error": "In our tests on over 100 crystals, our DFT code's and VASP's mean charges of an element differed by 0.01 e in the median, and by about 0.3 e at most, in perchlorates, where our DFT code's match a calculation with all the electrons."}, "notes": ["A Bader charge is not an oxidation state: in a salt it's usually smaller, and in an alloy it also counts how the atoms share the space.", "Our own script averages the atoms' charges, and gives any maximum of the density on a bond between two like atoms of a non-metal or metalloid to those atoms.", "Electrons between the atoms, as in an electride, count as an atom's unless the density has a maximum there."], "structure": {"cell": {"a": 4.092, "b": 9.683, "c": 7.73}, "sites": [["Mg", "4c", 0, 0.0627, 0.25], ["Ni", "4c", 0, 0.7768, 0.25], ["In", "8f", 0, 0.3552, 0.0541]], "relaxed_in": "r²SCAN", "starting_structure": "a calculated one from the Alexandria database"}, "values": {"mean_charges_e": {"Mg": 1.55, "Ni": -1.1, "In": -0.22}, "mean_basin_volumes_Å3": {"Mg": 7.3, "Ni": 20.3, "In": 24.5}}, "ground_state": {"method": "r²SCAN", "program": "our DFT code", "energy_above_hull_meV_per_atom": 16, "magnetic_order": "none"}, "run_times": {"this_property": ["Our DFT code, r²SCAN single point with Bader charges (8 atoms, 600 k-points): 37 s on 4 vCPUs (AMD EPYC)."]}}